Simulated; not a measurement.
{"title": "On fluorinated β-Ga₂O₃(010), with 11.6 F per nm², one Ga atom takes 3 CH₃ in exchange for the surface's halide", "sort": "ligand exchange", "process": "A model of a step in thermal atomic layer etching. Materials and reagents are varied systematically, so this pair needn't be a known or workable etch.", "surface": "fluorinated β-Ga₂O₃(010), with 11.6 F per nm². The reacting atom is one of the top Ga atoms, chosen for its bonds to F. It starts with 3 F and 2 O as neighbours, of which no F is terminal.", "notation": "Each energy is that of its equation's right side less the left, so it's negative where energy is released. What isn't in square brackets is a gas.", "series": [{"series": "On fluorides and fluorinated surfaces, a metal atom takes 3 CH₃ in exchange for the surface's halide", "what_changes": "the surface", "here": "fluorinated β-Ga₂O₃(010), with 11.6 F per nm²"}, {"series": "On fluorinated β-Ga₂O₃(010), with 11.6 F per nm², one Ga atom takes 3 of an anionic ligand in exchange for the surface's halide", "what_changes": "the ligand", "here": "CH₃"}, {"series": "On fluorinated β-Ga₂O₃(010), with 11.6 F per nm², one Ga atom takes one CH₃ after another", "what_changes": "their number", "here": 3}, {"series": "On fluorides and fluorinated surfaces, a metal atom takes as many CH₃ as its valence", "what_changes": "the surface", "here": "fluorinated β-Ga₂O₃(010), with 11.6 F per nm²"}], "method": {"slab": "The slab was cut from the bulk crystal, with 6 planes, of which the lowest 2 are held. Some of the top layer's O were each exchanged for two F, at places that were sought with the learned potential PET-MAD and ranked in r²SCAN+rVV10. Its back has the same ending, which is held too. For this record DFT relaxed all but the 48 held atoms of the slab's 136 (Ga₄₈O₅₆F₃₂), in a periodic cell of 11.59 by 12.21 Å at 104° (1.37 nm²) that is 30 Å high.", "dft": "Plane-wave PAW DFT in our DFT code, with a cutoff of 570 eV (around which the plane waves fade out), the Γ point alone, Gaussian smearing of 0.02 eV and a dipole correction. Each gas is one molecule in a box, at the same cutoff. Structures were converged on r²SCAN+rVV10's own forces, to 0.03 eV/Å unless a doubt says otherwise, by our optimiser, in which a learned potential only chooses the next point. Each energy is then a single point with a search for lower electronic states, magnetic ones included. The values in HSE06-D3(BJ), rev-vdW-DF2, RPBE and ωB97M-V are such single points on r²SCAN+rVV10's structures, and not those methods' own minima or saddles. RPBE has no dispersion term, so can put a state that dispersion binds, as it does a large adsorbed molecule, far too high.", "search": "Each changed surface was searched with the potential PET-MAD-S 1.6, learned from r²SCAN without spin, with D3(BJ) added, in 432 to 624 relaxations from random starts, short hot dynamics, ligands placed anew and hops of anions. Only forms in which every ligand is whole and bonded to the reacting atom, and no other metal atom has moved by over 1.6 Å, were counted. Those counts include a deeper search, from new starts and with more moves of anions, for the surface with 2 CH₃ on its Ga atom and 2 F fewer, the surface with 3 CH₃ on its Ga atom and 3 F fewer and the surface without its Ga atom and 3 F. The vacancy was also searched without the limit on moves. More starts were then made from these states' forms and their relatives' (with other ligands, or more or fewer, on this slab or a like one), and most were first relaxed and ranked with a second learned potential. Such a start led DFT to the given form of [the surface with 2 CH₃ on its Ga atom and 2 F fewer]. This record's counts and times leave out that ranking, and the starts that weren't kept. Molecules' shapes and spins were searched with the learned potential OrbMol-v2. DFT relaxed the lowest one or few of each, and its own lowest is given. A lower form may exist."}, "known_errors": ["This sort missed our check against the temperatures at which chlorosilanes and TiCl₄ begin to etch fluoride powders, which tests only an order. Over 17 cases, the energy of an atom's whole removal from one flat face in r²SCAN+rVV10 put 28 of 38 like pairs (74%) in the measured order, where the mark was 75% and chance gives 50%. Those cases rest on seven slabs, and no other ligand or sort of surface was tested.", "A search with twice the effort and another seed led DFT to a form of one of the changed surfaces over 0.1 eV lower in 11 of 46 repeated cases (by up to 1.33 eV). Those repeats were made without any deeper search. On halides, slabs with 1.5 to 2.1 times the atoms changed 12 cases' energies by 0.076 eV on average (2.1% of their mean size), and by at most 0.22. VASP, on the same structures and where it found the same total moments, changed 26 cases' energies by 0.035 eV on average (1.3% of their mean size), and by at most 0.18. A finer k-mesh changed 24 cases' energies by 0.007 eV on average (0.2% of their mean size), and by at most 0.08.", "With two or more ligands on the atom, one search alone can miss a far lower form. ", "Molecules and crystals passed our check of the changes between like cases, against measured or tabulated enthalpies, which include the vibrations that these energies lack. r²SCAN+rVV10's mean errors, with their shares of the enthalpies' mean size, were 0.17 eV (5%) for 19 sublimations of halides, 0.10 eV (9%) for 13 gaseous dimers and adducts, 0.31 eV (33%) for 9 gas reactions that each exchange two to four F for Cl (half of it from InF₃ alone) and 0.33 eV (35%) for 4 reactions that form gaseous acetylacetonates. In the first two groups its values mostly lie above the enthalpies. On r²SCAN+rVV10's structures the four shares were 4, 8, 50 and 52% in HSE06-D3(BJ); 11, 10, 39 and 46% in rev-vdW-DF2; 43, 42, 41 and 53% in RPBE; 4, 5, 35 and 24% in ωB97M-V.", "Energies are electronic ones, extrapolated to no smearing, with no zero-point, thermal or entropy terms and no spin–orbit coupling. They hold for this slab and coverage, and the slab's size wasn't varied for this case.", "These are differences between minima. No barrier was calculated, nor any decomposition of the ligands, and each gas is the one written molecule, though some would condense or form larger ones."], "values": [{"quantity": "energy to take up the last ligand from its acid", "definition": "[the surface with 2 CH₃ on its Ga atom and 2 F fewer] + CH₄ → [the surface with 3 CH₃ on its Ga atom and 3 F fewer] + HF", "eV": {"r²SCAN+rVV10": 2.1, "HSE06-D3(BJ)": 1.88, "rev-vdW-DF2": 1.82, "ωB97M-V": 2.05}}, {"quantity": "energy for the atom to leave with its ligands", "definition": "[the surface with 3 CH₃ on its Ga atom and 3 F fewer] → [the surface without its Ga atom and 3 F] + Ga(CH₃)₃", "eV": {"r²SCAN+rVV10": 2.62, "HSE06-D3(BJ)": 2.56, "rev-vdW-DF2": 2.34, "RPBE": 1.33, "ωB97M-V": 2.55}, "agreement": "The 4 methods with dispersion agree on the sign, and span 0.28 eV, or 11% of r²SCAN+rVV10's value. RPBE, without dispersion, has the same sign as r²SCAN+rVV10."}, {"quantity": "energy for the atom to leave as its plain halide", "definition": "[the starting surface] → [the surface without its Ga atom and 3 F] + GaF₃", "eV": {"r²SCAN+rVV10": 4.97, "HSE06-D3(BJ)": 4.35, "rev-vdW-DF2": 3.98, "RPBE": 2.21, "ωB97M-V": 4.9}, "agreement": "The 4 methods with dispersion agree on the sign, and span 0.99 eV, or 20% of r²SCAN+rVV10's value. RPBE, without dispersion, has the same sign as r²SCAN+rVV10."}, {"quantity": "energy of the whole removal from this site", "definition": "[the starting surface] + 3 CH₄ → [the surface without its Ga atom and 3 F] + Ga(CH₃)₃ + 3 HF", "eV": {"r²SCAN+rVV10": 8.01, "HSE06-D3(BJ)": 7.04, "rev-vdW-DF2": 6.82, "RPBE": 5.08, "ωB97M-V": 7.71}, "agreement": "The 4 methods with dispersion agree on the sign, and span 1.19 eV, or 15% of r²SCAN+rVV10's value. RPBE, without dispersion, has the same sign as r²SCAN+rVV10."}, {"quantity": "energy of the vacancy's healing", "definition": "[the surface without its Ga atom and 3 F] → [the surface without its Ga atom and 3 F, with its other metal atoms free to change sites]", "eV": {"r²SCAN+rVV10": -1.22, "HSE06-D3(BJ)": -1.05, "rev-vdW-DF2": -0.94, "RPBE": -0.64, "ωB97M-V": -1.12}, "agreement": "The 4 methods with dispersion agree on the sign, and span 0.28 eV, or 23% of r²SCAN+rVV10's value. RPBE, without dispersion, has the same sign as r²SCAN+rVV10."}, {"quantity": "dimerisation energy of the product", "definition": "2 Ga(CH₃)₃ → (Ga(CH₃)₃)₂", "eV": {"r²SCAN+rVV10": -0.46, "HSE06-D3(BJ)": -0.32, "rev-vdW-DF2": -0.25, "RPBE": 0.3, "ωB97M-V": -0.3}, "agreement": "The 4 methods with dispersion agree on the sign, and span 0.21 eV, or 46% of r²SCAN+rVV10's value. RPBE, without dispersion, has the opposite sign to r²SCAN+rVV10."}, {"quantity": "energy to take up the last ligand from another reagent", "definition": "[the surface with 2 CH₃ on its Ga atom and 2 F fewer] + Al(CH₃)₃ → [the surface with 3 CH₃ on its Ga atom and 3 F fewer] + AlF(CH₃)₂", "eV": {"r²SCAN+rVV10": -0.08, "HSE06-D3(BJ)": -0.16, "rev-vdW-DF2": -0.28, "ωB97M-V": -0.07}}, {"quantity": "energy of the whole removal from this site by that reagent", "definition": "[the starting surface] + 3 Al(CH₃)₃ → [the surface without its Ga atom and 3 F] + Ga(CH₃)₃ + 3 AlF(CH₃)₂", "eV": {"r²SCAN+rVV10": 1.49, "HSE06-D3(BJ)": 0.93, "rev-vdW-DF2": 0.51, "RPBE": -1.1, "ωB97M-V": 1.37}, "agreement": "The 4 methods with dispersion agree on the sign, and span 0.98 eV, or 66% of r²SCAN+rVV10's value. RPBE, without dispersion, has the opposite sign to r²SCAN+rVV10."}], "notes": ["In the search for the surface with 2 CH₃ on its Ga atom and 2 F fewer, the learned potential met a form 1.42 eV below the given one, in which a ligand was no longer bonded to the reacting atom, and which DFT didn't calculate. That form was passed over, so the state may be metastable.", "With 2 CH₃, the Ga atom has moved 4.6 Å from its site, and is already partly removed.", "In the search for the surface with 3 CH₃ on its Ga atom and 3 F fewer, DFT met a form 1.47 eV lower in which a ligand was no longer bonded to the reacting atom. That form was passed over, so the state may be metastable.", "With 3 CH₃, the Ga atom has moved 5.5 Å from its site, and is already partly removed.", "With 3 CH₃, a ligand is mainly bonded to a neighbouring Ga atom.", "The energies of leaving and removal are to the vacancy at the atom's own site. Adding the energy of healing gives them once its neighbours have moved."], "states": {"about": "All of these are r²SCAN+rVV10's, unless a key names another method. An atom's number is its place in the cell, and a bonded neighbour is any atom within about 1.3 times the sum of the covalent radii. A slab's gap and edges are those of the whole thin slab at its k-points, surface states and underside included, so they aren't the material's own. Where a molecule has no bound empty level, its LUMO is a state of its box. The dipole is the whole cell's, and is positive where its positive end is on top. Numbers differ from state to state. Positions are those of the reacting atom, its ligands and their bonded neighbours, or of the atoms around a vacancy, with the vacuum along +z.", "each": [{"state": "the starting surface", "formula": "Ga₄₈O₅₆F₃₂", "bonded_neighbours_Å": {"Ga125": "O102 1.85, O116 1.87, F109 1.93, F131 1.94, F129 1.98"}, "bonds_that_tie_it_to_the_surface_Å": {"Ga125": [1.85, 1.87, 1.93, 1.94, 1.98]}, "bader_charges_e": {"Ga125": 2.11}, "gap_eV": {"r²SCAN+rVV10": 3.34, "HSE06-D3(BJ)": 4.58}, "band_edges_from_the_vacuum_eV": {"r²SCAN+rVV10": {"highest_filled": -8.92, "lowest_empty": -5.59}, "HSE06-D3(BJ)": {"highest_filled": -9.83, "lowest_empty": -5.24}}, "dipole_e_Å": 0.0, "positions_Å": "O102 4.33 -0.01 13.62; F109 5.69 2.14 14.81; O116 2.88 2.11 14.84; Ga125 4.26 0.91 15.23; F129 5.79 0.00 16.08; F131 2.89 0.00 16.27"}, {"state": "the surface with 2 CH₃ on its Ga atom and 2 F fewer", "formula": "Ga₄₈C₂H₆O₅₆F₃₀", "other_starts_relaxed_by_dft_lie_higher_by_eV": [0.08, 0.28, 0.48, 0.48, 0.48], "bonded_neighbours_Å": {"Ga124": "C135 1.91, C139 1.94, F130 2.00, F134 2.09"}, "bonds_that_tie_it_to_the_surface_Å": {"Ga124": [2.0, 2.09]}, "ligands'_bonds_to_metal_atoms_Å": ["CH₃: C135–Ga124 1.91", "CH₃: C139–Ga124 1.94"], "rise_from_its_starting_place_Å": 2.09, "bader_charges_e": {"Ga124": 1.53, "C135": -0.4, "C139": -0.43, "sum over the ligands": -0.67}, "gap_eV": {"r²SCAN+rVV10": 3.02, "HSE06-D3(BJ)": 3.91}, "dipole_e_Å": 0.17}, {"state": "the surface with 3 CH₃ on its Ga atom and 3 F fewer", "formula": "Ga₄₈C₃H₉O₅₆F₂₉", "other_starts_relaxed_by_dft_lie_higher_by_eV": [0.0, 0.03], "bonded_neighbours_Å": {"Ga124": "C138 1.92, C134 1.92, F110 2.05"}, "bonds_that_tie_it_to_the_surface_Å": {"Ga124": [2.05]}, "ligands'_bonds_to_metal_atoms_Å": ["CH₃: C134–Ga124 1.92", "CH₃: C138–Ga124 1.92", "CH₃: C142–Ga124 2.57, C142–Ga126 1.99"], "rise_from_its_starting_place_Å": 2.77, "bader_charges_e": {"Ga124": 1.41, "C134": -0.41, "C138": -0.42, "C142": -0.44, "sum over the ligands": -0.97}, "gap_eV": {"r²SCAN+rVV10": 2.73, "HSE06-D3(BJ)": 3.67}, "band_edges_from_the_vacuum_eV": {"r²SCAN+rVV10": {"highest_filled": -7.29, "lowest_empty": -4.56}, "HSE06-D3(BJ)": {"highest_filled": -7.91, "lowest_empty": -4.24}}, "dipole_e_Å": 0.73, "positions_Å": "F110 -1.26 0.24 16.62; Ga124 -0.18 -0.82 18.00; Ga126 2.80 -0.14 14.99; C134 -0.13 0.44 19.45; H135 -1.12 0.50 19.89; H136 0.58 0.12 20.21; H137 0.15 1.42 19.07; C138 -0.51 -2.59 17.32; H139 -1.56 -2.83 17.44; H140 -0.25 -2.61 16.25; H141 0.11 -3.33 17.81; C142 2.03 -0.21 16.83; H143 1.89 -1.28 17.01; H144 1.12 0.38 16.66; H145 2.61 0.26 17.61"}, {"state": "CH₄", "formula": "CH₄", "bonded_neighbours_Å": {"H1": "C2 1.09"}, "bader_charges_e": {"H1": -0.01, "C2": 0.02}}, {"state": "HF", "formula": "HF", "bonded_neighbours_Å": {"H1": "F2 0.92"}, "bader_charges_e": {"H1": 0.72, "F2": -0.72}}, {"state": "the surface without its Ga atom and 3 F", "formula": "Ga₄₇O₅₆F₂₉", "other_starts_relaxed_by_dft_lie_higher_by_eV": [0.31], "bonded_neighbours_Å": {"Ga125": "F129 1.74, O103 1.90, O102 1.94, O115 1.96, O113 2.07", "O115": "Ga117 1.78, Ga99 1.89, Ga125 1.96", "O102": "Ga81 1.84, Ga98 1.87, Ga125 1.94", "Ga117": "F131 1.72, F110 1.94, O115 1.78, O90 1.88", "F129": "Ga125 1.74", "F127": "Ga124 1.72", "Ga97": "O112 1.91, O101 1.92, O85 1.93, O105 2.07, O73 2.13, F110 1.94", "Ga124": "F127 1.72, F109 1.87, O114 1.83, O101 1.87"}, "gap_eV": {"r²SCAN+rVV10": 3.19, "HSE06-D3(BJ)": 4.46}, "dipole_e_Å": -0.48, "positions_Å": "Ga97 4.27 13.74 13.60; O102 1.35 11.76 13.66; O115 -0.17 13.72 14.86; Ga117 1.11 14.94 15.05; Ga124 4.48 10.82 15.21; Ga125 -0.06 11.77 14.98; F127 4.19 11.77 16.62; F129 -0.16 11.69 16.72"}, {"state": "Ga(CH₃)₃", "formula": "GaC₃H₉", "bonded_neighbours_Å": {"Ga1": "C2 1.96, C10 1.96, C6 1.96"}, "bader_charges_e": {"Ga1": 1.31, "C2": -0.41, "C6": -0.41, "C10": -0.41}, "homo_lumo_gap_eV": {"r²SCAN+rVV10": 5.42, "HSE06-D3(BJ)": 6.16}, "positions_Å": "Ga1 8.74 8.61 8.42; C2 7.16 9.17 7.39; H3 6.91 10.22 7.52; H4 7.32 8.97 6.33; H5 6.30 8.57 7.69; C6 9.43 6.78 8.24; H7 9.49 6.30 9.21; H8 8.82 6.16 7.58; H9 10.44 6.81 7.84; C10 9.66 9.84 9.65; H11 10.71 9.93 9.37; H12 9.22 10.83 9.66; H13 9.63 9.44 10.66"}, {"state": "GaF₃", "formula": "GaF₃", "bonded_neighbours_Å": {"Ga1": "F4 1.72, F2 1.72, F3 1.72"}, "bader_charges_e": {"Ga1": 2.07, "F4": -0.69}}, {"state": "the surface without its Ga atom and 3 F, with its other metal atoms free to change sites", "formula": "Ga₄₇O₅₆F₂₉", "other_starts_relaxed_by_dft_lie_higher_by_eV": [0.27, 0.5], "bonded_neighbours_Å": {"Ga124": "O112 1.88, O114 1.89, O102 1.91, O103 1.95, F127 1.94", "O114": "Ga116 1.81, Ga124 1.89, Ga99 1.94", "O102": "Ga81 1.82, Ga98 1.89, Ga124 1.91", "Ga116": "F130 1.72, F126 1.92, O114 1.81, O90 1.85", "F127": "Ga125 1.87, Ga124 1.94", "Ga97": "O85 1.89, O111 1.89, O101 1.93, O105 2.02, O73 2.20, F126 1.94", "Ga98": "O86 1.87, O112 1.88, O102 1.89, O107 1.96, O74 1.98", "Ga125": "F128 1.86, F127 1.87, F110 1.90, F109 1.90, O103 2.02, O104 2.03"}, "gap_eV": {"r²SCAN+rVV10": 3.37, "HSE06-D3(BJ)": 4.61}, "dipole_e_Å": -0.31}, {"state": "(Ga(CH₃)₃)₂", "formula": "Ga₂C₆H₁₈", "bonded_neighbours_Å": {"Ga1": "C6 1.96, C10 1.96, C19 2.19, C2 2.20", "Ga14": "C23 1.96, C15 1.96, C2 2.19, C19 2.20"}, "bader_charges_e": {"Ga1": 1.32, "Ga14": 1.32}}, {"state": "Al(CH₃)₃", "formula": "AlC₃H₉", "bonded_neighbours_Å": {"Al1": "C2 1.95, C10 1.95, C6 1.95"}, "bader_charges_e": {"Al1": 2.35, "C10": -0.75}}, {"state": "AlF(CH₃)₂", "formula": "AlC₂H₆F", "bonded_neighbours_Å": {"Al1": "F2 1.66, C3 1.94, C7 1.94"}, "bader_charges_e": {"Al1": 2.41, "F2": -0.89, "C7": -0.77}}]}, "run_times": ["r²SCAN+rVV10 relaxation in our DFT code, with the learned potential PET-MAD choosing the steps, 20 runs (132 to 145 atoms): 33 to 523 s each on 16 vCPUs (AMD EPYC, AMD EPYC 9755).", "r²SCAN+rVV10 single point in our DFT code, with a search for lower electronic states, 20 runs (132 to 145 atoms): 56 to 253 s each on 16 vCPUs (AMD EPYC, AMD EPYC 9755, Intel Xeon).", "search for low forms with the learned potential PET-MAD and D3(BJ), 7 runs (132 to 145 atoms): 1,226 to 4,685 s each on 16 vCPUs (AMD EPYC, Intel Xeon).", "search for low forms with the learned potential PET-MAD and D3(BJ), 3 runs (132 to 136 atoms): 1,759 to 1,982 s each on 32 vCPUs (AMD EPYC, Intel Xeon).", "rev-vdW-DF2 single point in our DFT code, with a search for lower electronic states, 5 runs (132 to 145 atoms): 44 to 131 s each on 16 vCPUs (AMD EPYC, AMD EPYC 9755).", "RPBE single point in our DFT code, with a search for lower electronic states, 5 runs (132 to 145 atoms): 32 to 126 s each on 16 vCPUs (AMD EPYC, AMD EPYC 9755).", "HSE06-D3(BJ) single point in our DFT code, with a search for lower electronic states, 3 runs (132 to 136 atoms): 14 to 20 s each on one H200.", "ωB97M-V single point in our DFT code, with a search for lower electronic states, 3 runs (132 to 136 atoms): 28 to 46 s each on one H200.", "HSE06-D3(BJ) single point in our DFT code, with a search for lower electronic states (142 atoms): 21 s on one H100.", "ωB97M-V single point in our DFT code, with a search for lower electronic states (142 atoms): 44 s on one H100.", "HSE06-D3(BJ) single point in our DFT code, with a search for lower electronic states (145 atoms): 384 s on 16 vCPUs (AMD EPYC).", "ωB97M-V single point in our DFT code, with a search for lower electronic states (145 atoms): 1,841 s on 16 vCPUs (AMD EPYC).", "search for a molecule's low forms with the learned potential OrbMol-v2, 7 runs (2 to 25 atoms): 12 to 87 s each on 8 vCPUs (AMD EPYC).", "r²SCAN+rVV10 relaxation of a molecule in our DFT code, with the learned potential OrbMol-v2 choosing the steps, 7 runs (2 to 26 atoms): 12 to 130 s each on 16 vCPUs (AMD EPYC).", "r²SCAN+rVV10 single point of a molecule in our DFT code, with a search for lower electronic states, 6 runs (2 to 13 atoms): 29 to 50 s each on 8 vCPUs (AMD EPYC).", "rev-vdW-DF2 single point of a molecule in our DFT code, with a search for lower electronic states, 6 runs (2 to 13 atoms): 18 to 33 s each on 8 vCPUs (AMD EPYC).", "RPBE single point of a molecule in our DFT code, with a search for lower electronic states, 6 runs (2 to 13 atoms): 9 to 19 s each on 8 vCPUs (AMD EPYC).", "HSE06-D3(BJ) single point of a molecule in our DFT code, with a search for lower electronic states, 5 runs (2 to 13 atoms): 19 to 41 s each on 8 vCPUs (AMD EPYC).", "ωB97M-V single point of a molecule in our DFT code, with a search for lower electronic states, 3 runs (2 to 5 atoms): 61 to 72 s each on 8 vCPUs (AMD EPYC).", "HSE06-D3(BJ) single point of a molecule in our DFT code, with a search for lower electronic states, 2 runs (13 to 26 atoms): 10 to 14 s each on one H200.", "ωB97M-V single point of a molecule in our DFT code, with a search for lower electronic states, 4 runs (10 to 26 atoms): 19 s each on one H200.", "r²SCAN+rVV10 single point of a molecule in our DFT code, with a search for lower electronic states (26 atoms): 44 s on 16 vCPUs (AMD EPYC).", "rev-vdW-DF2 single point of a molecule in our DFT code, with a search for lower electronic states (26 atoms): 25 s on 16 vCPUs (AMD EPYC).", "RPBE single point of a molecule in our DFT code, with a search for lower electronic states (26 atoms): 14 s on 16 vCPUs (AMD EPYC).", "a run of our DFT code that needed more memory, 2 runs (10 to 13 atoms): 31 to 49 s each on 8 vCPUs (AMD EPYC)."]}